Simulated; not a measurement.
{"formula": "RbBeAmF6", "space_group": "P2_1/m", "property": "relaxed structure and formation energy", "method": {"name": "r²SCAN", "program": "dft", "known_error": "On compounds of Pa to Cm in our tests, with or without rVV10, it missed over 50 measured formation enthalpies by 0.07 to 0.08 eV per atom and 147 volumes by 2.2% on average."}, "notes": ["DFT took every step of the relaxation. No distortion of lower symmetry was looked for, except any that an order of spins or orbitals brings, so the crystal may be unstable against one.", "The values with spin–orbit coupling rest on a further run, with no atom moved and the spins started along c. All the others leave it out. With Pa to Cm we haven't tested the coupling's effect on the formation energy against measurement, and it can differ much between functionals and between programs.", "The hull is built from a list of measured and predicted phases of these elements, in the same method. Most of those were relaxed by a learned potential and then loosely by DFT, which in a few left the potential's cell as it was.", "In our tests the cohesive energies of Th to Cm missed by up to 1 eV per atom.", "The density takes Am's mass number as 243.", "A label such as F1 counts that element's sites, in the structure's order.", "Our list of phases has no other structure of this formula, so none was compared.", "Nearly all the compounds of Am from which the hull is built are copies of like elements' compounds, so a missing competing phase is likelier than usual.", "A partly filled 5f shell has several states in r²SCAN, and a calculation can end in one that is up to 0.1 eV per atom above the lowest, with another gap and another ranking of the magnetic orders. In our tests against measurement, r²SCAN bound trivalent americium too weakly, by about 0.8 eV for each Am atom, and tetravalent by 0.4. So it can make americium divalent where it really isn't.", "The moments on americium are the spins alone, without the orbital moment. In trivalent americium, the usual kind, the orbital moment cancels the spin, so americium may really have no moment.", "Americium has no stable isotope, so this crystal is radioactive.", "With spin–orbit coupling a gap in r²SCAN is usually too narrow, so it needn't be nearer the real one than the gap without.", "r²SCAN can choose the wrong magnetic order, or give one to a crystal that really has none."], "values": {"formation_energy_eV_per_atom": -3.669, "energy_above_hull_meV_per_atom": 0, "cohesive_energy_eV_per_atom": 5.01, "band_gap_eV": 0.91, "gap_is_direct": true, "least_direct_gap_eV": 0.91, "density_g_per_cm3": 5.65, "volume_Å3_per_atom": 14.75, "magnetic_order": "antiferromagnetic", "kind_of_order_is_decided_in_this_method": true, "net_moment_μB_per_formula_unit": 0.0, "formation_energy_with_spin_orbit_eV_per_atom": -3.682, "band_gap_with_spin_orbit_eV": 0.57, "dimensions_of_bonding": 3, "is_polar": false, "nearest_neighbours_Å": {"Be–F": 1.54, "Am–F": 2.35, "Rb–F": 2.87}, "neighbours": {"Rb": "12 F at 2.87 to 3.40 Å [2 more F at 3.75 Å]", "Be": "4 F (1 at 1.54 and 3 at 1.55 Å) [BeF₄ tetrahedron]", "Am": "8 F at 2.35 to 2.47 Å", "F1": "1 Be at 1.54 Å, 1 Am at 2.38 Å and 1 Rb at 3.23 Å", "F2": "1 Be at 1.55 Å, 1 Am at 2.47 Å and 3 Rb (2 at 3.09 and 1 at 3.40 Å)", "F3": "1 Be at 1.55 Å, 1 Am at 2.37 Å and 2 Rb at 3.08 and 3.13 Å", "F4": "2 Am at 2.35 and 2.37 Å (112° apart) and 2 Rb at 2.87 and 2.92 Å"}, "shortest_distances_of_other_pairs_Å": {"Rb–Be": 3.46, "Be–Am": 3.76, "Am–Am": 3.92}, "lowest_mixture_of_other_formulas": [{"formula": "RbBeF3", "space_group": "Pnma", "share_of_atoms": 0.556, "formation_energy_eV_per_atom": -3.378, "structure_is_by_analogy": true}, {"formula": "AmF3", "space_group": "P6_3cm", "share_of_atoms": 0.444, "formation_energy_eV_per_atom": -4.032, "structure_is_by_analogy": true}], "energy_above_that_mixture_meV_per_atom": 0}, "structure": {"cell": {"a": 6.509, "b": 6.037, "c": 7.337, "beta": 112.93}, "sites": [["Rb", "2e", 0.0799, 0.25, 0.2186], ["Be", "2e", 0.7683, 0.25, 0.5339], ["Am", "2e", 0.3891, 0.25, 0.8174], ["F", "2e", 0.5596, 0.25, 0.5837], ["F", "2e", 0.9818, 0.25, 0.7279], ["F", "4f", 0.2306, 0.543, 0.591], ["F", "4f", 0.3147, 0.5029, 0.0306]], "relaxed_in": "r²SCAN", "before_relaxation": {"source": "a guess, made by putting other elements into another crystal's structure, with its cell estimated from like compounds, by learned potentials and a fit to DFT's volumes", "space_group": "P2_1/m", "cell": {"a": 6.586, "b": 6.079, "c": 7.324, "beta": 113.01}, "sites": [["Rb", "2e", 0.0771, 0.25, 0.2112], ["Be", "2e", 0.7696, 0.25, 0.5362], ["Am", "2e", 0.3901, 0.25, 0.8165], ["F", "2e", 0.5746, 0.25, 0.6007], ["F", "2e", 0.9914, 0.25, 0.7236], ["F", "4f", 0.239, 0.5412, 0.591], ["F", "4f", 0.3185, 0.5014, 0.0284]]}}, "notes_on_the_results": {"notes": ["Through its 4 F, Be shares corners with 4 Am. Through its 8 F, Am shares edges with 2 Am, and corners with 4 Be. That count leaves out Rb.", "The formation energy is relative to bcc Rb, hcp Be, distorted double hcp Am (antiferromagnetic in r²SCAN, unlike the real metal) and F₂ molecules.", "The relaxed crystal is itself among the listed phases, one built by analogy with a form of RbDyBeF₆.", "The band gap is direct, at the zone-boundary point k = (0.5, 0.5, 0). r²SCAN puts the filled 5f levels of americium too high and the empty ones too low, so the real gap may be much wider than r²SCAN's, as it was by 1.5 to 2 eV in our tests of three dioxides. Here k is in the reciprocal axes of the conventional cell."]}, "run_times": {"relaxation_and_ground_state": ["r²SCAN single point, 5 runs (18 atoms, spin-polarised): from 43 s (48 k-points, light settings) to 68 s (40 k-points, light settings) on 4 vCPUs (Intel Xeon), summing to 4.4 min.", "r²SCAN single point, 13 runs (spin-polarised): from 24 s (36 atoms, 20 k-points, light settings) to 91 s (18 atoms, 150 k-points) on 16 vCPUs (Intel Xeon), summing to 9.1 min.", "r²SCAN relaxation (18 atoms, 72 k-points, spin-polarised, 8 steps): 2.3 min on 16 vCPUs (Intel Xeon).", "r²SCAN single point with band energies, 3 runs (18 atoms, spin-polarised): from 41 s (40 k-points, bands at 14 k-points) to 3.2 min (150 k-points, bands at 165 k-points) on 16 vCPUs (Intel Xeon), summing to 5.6 min.", "r²SCAN+SOC single point with band energies, 2 runs (18 atoms, 40 k-points): 5.9 min (bands at 14 k-points) and 16 min (with a search for the band edges over many further k-points) on 16 vCPUs (Intel Xeon).", "Together these used 11 vCPU-hours."]}}